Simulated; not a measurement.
{"formula": "CaNiAs", "space_group": "P6_3/mmc", "property": "orbital make-up of the electronic states", "method": {"name": "r²SCAN, with Löwdin's projections of the states", "program": "our DFT code", "known_error": "In our tests on 61 crystals, our DFT code and VASP agreed within 0.05 eV on a centre and 1 point on a share nine times in ten, but another choice of orbitals often changes a share by 10 to 60% of itself, and typically moves a centre by 0.1 eV, or by 0.3 for an early metal's d and 0.7 for a metal's p."}, "notes": ["Our DFT code projects the states on free atoms' orbitals, made orthogonal by Löwdin's method, and our own script averages over energy, so counts and shares are approximate.", "A shell's centre is the mean energy of the middle 80% of its filled states, over all its element's atoms, and its marks are the means around their 10% and 90% points. Its count includes its share of the bonds, so a formally empty shell has one too.", "Energies are from the Fermi level, and states are counted down to −12 eV, or −17 for As 4s and As 4p. A shell may have gaps between its marks, so its centre is a mean and needn't be a level. Weight in a distant band can pull a mark far out, and the centre too.", "Densities of states are of both spins, and are converged to about 5%, except beside narrow peaks and in dips. Those at the Fermi level are averaged over about 0.1 eV, so beside a steep edge they take in its tail.", "The rest of the states lies in shells that aren't named, such as most elements' outer s, or in no orbital, as between the atoms. Most metals' empty p shells aren't projected on, so their neighbours' counts and shares take in part of that weight.", "The empty d shell of Ca is projected on for the shares, and not for the counts.", "The d shell of Ca is wide enough to take in part of the neighbours' states, so its weight at the Fermi level can be too high."], "caution": "The crystal's structure or ground state is in some doubt; see the notes after the results.", "structure": {"cell": {"a": 3.984, "c": 8.423}, "sites": [["Ca", "2a", 0, 0, 0], ["Ni", "2c", "1/3", "2/3", 0.25], ["As", "2d", "1/3", "2/3", 0.75]], "relaxed_in": "r²SCAN", "starting_structure": "a calculated one from the Alexandria database"}, "values": {"filled_shells": {"Ni 3d": {"electrons_per_atom": 9.0, "centre_eV": -1.56, "lower_mark_eV": -3.3, "upper_mark_eV": -0.6}, "As 4s": {"electrons_per_atom": 1.7, "centre_eV": -11.2, "lower_mark_eV": -11.7, "upper_mark_eV": -8.6}, "As 4p": {"electrons_per_atom": 4.4, "centre_eV": -3.21, "lower_mark_eV": -4.9, "upper_mark_eV": -0.6}}, "states_at_the_fermi_level_per_eV_per_atom": 0.63, "mean_states_per_eV_per_atom_in_ranges_from_the_fermi_level": {"−1.5 to 0 eV": 1.44, "−0.3 to 0 eV": 0.81, "0 to 0.3 eV": 0.48, "0 to 1.5 eV": 0.33}, "shares_at_the_fermi_level_percent": {"Ni 3d": 54, "As 4p": 28, "Ca 3d": 12, "As 4s": 1, "the rest": 6}, "states_at_the_fermi_level_per_eV_per_atom_of_its_element": {"Ca 3d": 0.22, "Ni 3d": 1.01, "As 4s": 0.017, "As 4p": 0.52}}, "ground_state": {"method": "r²SCAN", "program": "our DFT code", "energy_above_hull_meV_per_atom": 0, "magnetic_order": "ferromagnetic", "kind_of_order_is_decided_in_this_method": false}, "notes_on_the_results": {"notes": ["Within 1.5 eV of the Fermi level the density of states, per eV and atom and averaged over about 0.1 eV, is highest (3.33) at −1.30 eV. It stays above half of that from −1.78 to −1.18 eV, which reaches beyond those 1.5 eV. Within 1.5 eV of the Fermi level it is lowest (0.17) at +0.75 eV.", "The remaining notes are on the crystal's structure and ground state.", "The magnetic order is undecided, since the lowest states are too close to rank with confidence. DFT often gives a metal weak moments that the real one lacks, so this one's may not be real."]}, "run_times": {"this_property": ["Our DFT code, r²SCAN single point with density of states, 4 runs (6 atoms, 2,888-point k-mesh for the density of states, spin-polarised): from 18 s (500 k-points) to 34 s (1,792 k-points) on 16 vCPUs (AMD EPYC), summing to 1.8 min.", "Of these, the runs added for the analysis of the shells (methods run: r²SCAN) used 14 vCPU-minutes.", "Of these, the runs added for the analysis of the Fermi level (methods run: r²SCAN) used 14 vCPU-minutes.", "A calculation may also rest on runs that weren't added for it."]}}